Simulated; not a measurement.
{"formula": "SrIr2Al10", "space_group": "Cmcm", "property": "Mössbauer parameters", "of": {"nucleus": "193Ir"}, "method": {"name": "r²SCAN", "program": "dft", "known_error": "These runs use's own PAW data, which differ from the ground state's."}, "notes": ["Spin–orbit coupling is left out, which can move the gradients at and beside Ir. In our tests it moved some heavy elements' by next to nothing, and Bi's in Bi₂Se₃ by over half."], "values": {"sites": {"Ir": {"isomer_shift_mm_per_s": 0.13, "quadrupole_splitting_mm_per_s": 1.05, "Vzz_1e21_V_per_m2": 6.47, "asymmetry": 0.58, "Vzz_axis": "at 21° to its shortest bond (to Al)"}}}, "structure": {"cell": {"a": 9.104, "b": 10.331, "c": 9.14}, "sites": [["Sr", "4c", 0, 0.1237, 0.25], ["Ir", "8d", 0.25, 0.25, 0], ["Al", "8e", 0.2246, 0, 0], ["Al", "8f", 0, 0.1619, 0.6027], ["Al", "8f", 0, 0.3798, 0.0537], ["Al", "8g", 0.1467, 0.628, 0.25], ["Al", "8g", 0.2256, 0.3664, 0.25]], "relaxed_in": "r²SCAN", "starting_structure": "a calculated one from the Alexandria database"}, "ground_state": {"method": "r²SCAN", "program": "dft", "energy_above_hull_meV_per_atom": 0, "magnetic_order": "none"}, "notes_on_the_results": {"notes": ["The parameters are for atoms at rest. Velocities are for the γ ray of 73 keV. The splitting has the sign of eQVzz, for the ground level's tabulated quadrupole moment Q of +751 mb (Stone, IAEA, INDC(NDS)-0833, 2021).", "By Löwdin's projections in the DFT code, Ir's d orbitals hold 8.17 electrons, and dxy + dx²−y² − (dxz + dyz)/2 − dz² is +0.02, with z along the axis of Vzz. These counts move charge from anions to cations, so they compare only between sites with like neighbours, and to about 0.03 electron. A positive imbalance makes Vzz more positive, but uneven p orbitals, which aren't counted, often outweigh it.", "The isomer shift is against Ir metal, from the density at the nucleus by a straight line that is fitted to the measured shifts of 7 sites. So few sites make the known error itself unsure, and five of them are complex ions, which we calculated in salts of our own choice."]}, "run_times": {"this_property": ["r²SCAN single point with electric field gradients (26 atoms, 256 k-points): 98 s on 4 vCPUs (Intel Xeon).", "r²SCAN single point with electric field gradients on a coarser k-mesh as a check (26 atoms, 128 k-points): 70 s on 4 vCPUs (Intel Xeon).", "r²SCAN single point (26 atoms, 240 k-points): 17 s on 16 vCPUs (AMD EPYC).", "Together these used 16 vCPU-minutes."]}}